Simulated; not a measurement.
{"formula": "Tl3UI2F6", "space_group": "C2/m", "property": "band gap", "method": {"name": "HSE06, without phonons or spin–orbit coupling", "program": "dft", "known_error": "We have no test on such magnets, and in our tests on four magnetic dioxides of actinides HSE06 missed the measured gap by 0.3 eV on average."}, "notes": ["Spin–orbit coupling, which is left out, may narrow this gap.", "In our tests on 202 insulators with thallium, it took 0.15 eV off the gap in the median, and up to 1.0.", "Coordinates of k are in the reciprocal axes of the conventional cell.", "The remaining notes are on the crystal's structure and ground state.", "The ground state's moments on uranium are the spins alone, without the orbital moments that spin–orbit coupling brings. The real moments on uranium, and their order, may be quite different, or they may vanish.", "r²SCAN+U can choose the wrong magnetic order, or give one to a crystal that really has none."], "caution": "The crystal's structure or ground state is in some doubt; see the notes after the results.", "structure": {"cell": {"a": 17.218, "b": 8.026, "c": 5.437, "beta": 95.86}, "sites": [["Tl", "2a", 0, 0, 0], ["Tl", "4f", 0.25, 0.25, 0.5], ["U", "2d", 0, 0.5, 0.5], ["I", "4i", 0.197, 0, 0.9836], ["F", "4i", 0.3805, 0, 0.5538], ["F", "8j", 0.0218, 0.3112, 0.7575]], "relaxed_in": "r²SCAN+U (U = 1 eV on uranium)", "starting_structure": "a calculated one from the Alexandria database"}, "values": {"band_gap_eV": 1.78, "gap_type": "direct", "valence_top_at": "zone-boundary point k = (1, 0, −0.5)", "conduction_bottom_at": "zone-boundary point k = (1, 0, −0.5)", "least_direct_gap_eV": 1.78, "band_gap_with_spin_orbit_eV": null, "sizes_of_the_largest_moments_within_atomic_spheres_μB": {"U": 0.86}}, "ground_state": {"method": "r²SCAN+U", "program": "dft", "energy_above_hull_meV_per_atom": 53, "band_gap_eV": 1.26, "band_gap_with_spin_orbit_eV": 0.92, "magnetic_order": "ferromagnetic", "kind_of_order_is_decided_in_this_method": false}, "notes_on_the_results": {"notes": ["Both edges belong to the majority spin.", "The conduction bands are as low at the zone-boundary point k = (0.5, 0.5, −0.5), to within 0.01 eV.", "HSE06 with spin–orbit coupling isn't set up here for magnets. The change that the coupling makes in r²SCAN+U would leave a gap of 1.44 eV, but what it does to this partly filled shell there needn't hold in HSE06.", "The remaining notes are on the crystal's structure and ground state.", "The magnetic order is undecided, since the lowest states are too close to rank with confidence."]}, "run_times": {"this_property": ["HSE06 single point with band energies, 2 runs (12 atoms, 30 k-points, bands at 4 k-points, spin-polarised): 2.4 to 2.8 min each on 16 vCPUs (AMD EPYC).", "PBEsol+U single point, 2 runs (12 atoms, 9 k-points, spin-polarised): 5 s each on 4 vCPUs (AMD EPYC).", "PBEsol+U search for the lowest filling of the orbitals (12 atoms, 9 k-points, spin-polarised, light settings): 53 s on 4 vCPUs (AMD EPYC).", "Together these used 87 vCPU-minutes."]}}